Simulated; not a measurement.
{"title": "P (adatom) + Ge (top layer) → P (top layer) + Ge (adatom), on Si(001)-2×1, with its top layer of Ge, with its path", "sort": "an adatom's exchange into the top layer", "process": "epitaxy on Si from the vapour, or its doping, pretreatment or contamination", "equation": "P (adatom) + Ge (top layer) → P (top layer) + Ge (adatom)", "surface": "Si(001)-2×1, with its top layer of Ge: rows of dimers, eight to a cell. It is clean. Before the step it holds one adatom, in the lowest place that was found outside the top layer. The displaced atom ends wherever the lowest path that was found leaves it, which needn't be its own lowest place.", "series": [{"series": "an adatom's exchange into the top layer, as the dopant changes (crystal: Si; face: (001)-2×1; cover: none; top layers: with its top layer of Ge)", "what_changes": "the dopant", "here": "P"}, {"series": "an adatom's exchange into the top layer, as the top layers change (dopant: P; crystal: Si; face: (001)-2×1; cover: none)", "what_changes": "the top layers", "here": "with its top layer of Ge"}], "method": {"slab": "The slab has 7 atomic layers, and was built at the bulk's r²SCAN+rVV10 lattice constants. Its lowest two layers are held, as is the underside's ending of H. The top's reconstruction and cover were chosen, and weren't tested against others. For this record DFT relaxed all but the 64 held atoms of the slab's 145 (Ge₁₆Si₉₆PH₃₂), in a periodic cell of 15.37 by 15.37 Å at 90° (2.36 nm²) that is 22.5 Å high.", "dft": "Plane-wave PAW DFT in our DFT code, with a cutoff of 510 eV (around which the plane waves fade out), the single k-point (0.25, 0.25), Gaussian smearing of 0.02 eV and a dipole correction. Structures were converged on r²SCAN+rVV10's own forces, to 0.03 eV/Å unless a doubt says otherwise, by our optimiser, in which a learned potential only chooses the next point. Each energy is then a single point with a search for lower electronic states, magnetic ones included. The values in HSE06-D3(BJ), rev-vdW-DF2 and RPBE are such single points on r²SCAN+rVV10's structures, and not those methods' own minima or saddles. RPBE has no dispersion term, so can put a state that dispersion binds, as it does a large adsorbed molecule, far too high.", "search": "Paths were searched with the potential PET-MAD (PET-MAD-S 1.6, learned from r²SCAN without spin), with D3(BJ) added. It relaxed 32 chains of images to 8 given ends, and found 32 paths, repeats included. 4 of the lowest paths were then tried in DFT. The record gives one that runs downhill from the gas if there is one, and otherwise the lowest, preferring those without side reactions. Each saddle has a negative curvature in DFT, and was followed down on both sides. A lower path, or another reaction altogether, may exist.", "zero_point_terms": "They are harmonic, from the vibrations of 6 atoms at and around the reacting bonds, with all the others held. Each is for r²SCAN+rVV10's own states, and needn't suit a method whose value is between others. ", "warnings": "The optimiser's points go through the program's interface for dynamics, which can warn of a trajectory's energy whenever the search jumps to an unrelated structure. A real change of electronic state at a given structure shows against its single point, and is then listed as a doubt."}, "known_errors": ["This sort of step hasn't been checked against measurements. Where 17 of our saddles' energies from the gas were set against experiments, mostly for small molecules on silicon and metals, r²SCAN+rVV10 was off by 0.38 eV on average (70% of their mean size), and too low in 16. On the same structures the error was 0.30 eV (55%) in rev-vdW-DF2, 0.28 eV (51%) in RPBE.", "In 94 random steps of this kind, a second search with two to four times the tries found a path more than 0.1 eV lower, or one with no barrier, in 6, where barriers averaged 1.0 eV. Six slower ones hadn't ended, and neither search can find a mechanism that wasn't among its routes.", "On our structures, mostly of non-metals, VASP's single points repeated 133 of r²SCAN+rVV10's barriers to 0.008 eV on average (1% of their mean size), and 159 reaction energies to 0.012 eV (1%). A finer k-mesh moved such values by under 0.01 eV on average (under 1%), and by 0.17 eV at most.", "Energies are electronic ones, extrapolated to no smearing, with no zero-point, thermal or entropy terms and no spin–orbit coupling. They hold for this slab and coverage, and the slab's size wasn't varied for this case."], "reacting_bonds": {"site_and_mechanism": "the P adatom takes a top Ge atom's place, and pushes it out onto the surface"}, "outcome": "7 saddles were found on the path.", "values": [{"quantity": "barrier", "definition": "The energy of saddle 1 less that of the surface before the step. It's the path's largest rise from a minimum to a later saddle.", "eV": {"r²SCAN+rVV10": 0.78, "HSE06-D3(BJ)": 0.7, "rev-vdW-DF2": 0.54, "RPBE": 0.62}, "agreement": "The slab's 3 methods with dispersion span 0.24 eV, or 31% of r²SCAN+rVV10's value.", "zero_point_term_to_add_eV": {"r²SCAN+rVV10": -0.02}}, {"quantity": "reverse barrier", "definition": "The energy of saddle 1 less that of the path's end. It's the largest such rise on the way back from the path's end.", "eV": {"r²SCAN+rVV10": 1.08, "HSE06-D3(BJ)": 0.9, "rev-vdW-DF2": 0.97, "RPBE": 1.05}, "agreement": "The slab's 3 methods with dispersion span 0.18 eV, or 17% of r²SCAN+rVV10's value.", "zero_point_term_to_add_eV": {"r²SCAN+rVV10": -0.02}}, {"quantity": "reaction energy", "definition": "The energy of the path's end less that of the surface before the step. It's negative where the step releases energy. The product is the minimum in which this path ends, and may not be the lowest.", "eV": {"r²SCAN+rVV10": -0.3, "HSE06-D3(BJ)": -0.2, "rev-vdW-DF2": -0.43, "RPBE": -0.43}, "agreement": "The slab's 3 methods with dispersion agree on the sign, and span 0.23 eV, or 77% of r²SCAN+rVV10's value. RPBE, without dispersion, has the same sign as r²SCAN+rVV10.", "zero_point_term_to_add_eV": {"r²SCAN+rVV10": 0.0}}, {"quantity": "reaction energy to the lowest product found", "definition": "The same equation's energy, to the lowest product found, which DFT relaxed from a like state that this or another case had reached on the same face. This case's series take this value. In it Ge11 is bonded to Ge12, Ge16 and Si28; P145 is bonded to Si23, Si27 and Ge12.", "eV": {"r²SCAN+rVV10": -0.56, "HSE06-D3(BJ)": -0.56, "rev-vdW-DF2": -0.57, "RPBE": -0.57}, "agreement": "The slab's 3 methods with dispersion agree on the sign, and span 0.01 eV, or 2% of r²SCAN+rVV10's value. RPBE, without dispersion, has the same sign as r²SCAN+rVV10."}], "rate_constants": {"about": "log₁₀ of rates in s⁻¹ over one saddle at one site, by harmonic transition-state theory. Each takes its method's energies, and r²SCAN+rVV10's quantum vibrations of the atoms that the zero-point terms cover, with those under 50 cm⁻¹ raised to that. The spread is that of the methods with dispersion. It isn't the whole error, since tunnelling, other paths, anharmonic motion and the other atoms' entropy are left out. None is given where a barrier is too low for the theory, or from a molecule that the method binds by under 3kT. They haven't been checked against measurements, and aren't rates of growth or etching.", "tables": [{"of": "From the surface before the step over saddle 1.", "rates": [{"celsius": 400, "log10_per_second": {"r²SCAN+rVV10": 7.1, "HSE06-D3(BJ)": 7.7, "rev-vdW-DF2": 8.9, "RPBE": 8.3}, "spread_in_decades": 1.8}, {"celsius": 600, "log10_per_second": {"r²SCAN+rVV10": 8.4, "HSE06-D3(BJ)": 8.9, "rev-vdW-DF2": 9.8, "RPBE": 9.3}, "spread_in_decades": 1.4}, {"celsius": 800, "log10_per_second": {"r²SCAN+rVV10": 9.2, "HSE06-D3(BJ)": 9.6, "rev-vdW-DF2": 10.4, "RPBE": 10.0}, "spread_in_decades": 1.2}, {"celsius": 1000, "log10_per_second": {"r²SCAN+rVV10": 9.8, "HSE06-D3(BJ)": 10.2, "rev-vdW-DF2": 10.8, "RPBE": 10.5}, "spread_in_decades": 1.0}]}, {"of": "Backwards from the path's end over saddle 1. ", "rates": [{"celsius": 400, "log10_per_second": {"r²SCAN+rVV10": 4.7, "HSE06-D3(BJ)": 6.1, "rev-vdW-DF2": 5.5, "RPBE": 4.9}, "spread_in_decades": 1.4}, {"celsius": 600, "log10_per_second": {"r²SCAN+rVV10": 6.5, "HSE06-D3(BJ)": 7.6, "rev-vdW-DF2": 7.2, "RPBE": 6.7}, "spread_in_decades": 1.1}, {"celsius": 800, "log10_per_second": {"r²SCAN+rVV10": 7.7, "HSE06-D3(BJ)": 8.6, "rev-vdW-DF2": 8.2, "RPBE": 7.8}, "spread_in_decades": 0.9}, {"celsius": 1000, "log10_per_second": {"r²SCAN+rVV10": 8.5, "HSE06-D3(BJ)": 9.2, "rev-vdW-DF2": 9.0, "RPBE": 8.6}, "spread_in_decades": 0.7}]}]}, "notes": ["HSE06-D3(BJ)'s values are less sure, since the program warned of saddle 2, saddle 3, saddle 5 and saddle 6 (gap may close)."], "states": {"about": "All of these are r²SCAN+rVV10's, unless a key names another method. An atom's number is its place in the cell, and a bonded neighbour is any atom within about 1.3 times the sum of the covalent radii, which at a saddle can be a mere contact. Energies count from the surface before the step, with any arriving gas far away. An imaginary wavenumber is from DFT's curvature along a direction that the optimiser's model gave, so its size is a lower limit. Bader's charges are left out where their basins were doubtful, and on a slab with covalent bonds between like atoms, where their signs can mislead. Löwdin's are on another scale, and are too positive by the electrons that their orbitals miss, as their mean shows. Atoms' moments are Hirshfeld's. A slab's gap and edges are those of the whole thin slab at its k-points, surface states and underside included, so they aren't the material's own. Those points omit Γ, so they can overstate even the slab's gap, and serve only to compare states. The dipole is the whole cell's, and is positive where its positive end is on top.", "in_order": [{"state": "the surface before the step", "is": "a minimum", "energy_eV": 0.0, "bonded_neighbours_Å": {"Ge11": "P145 2.36, Si23 2.46, Si27 2.54, Ge12 2.52", "P145": "Si27 2.26, Ge15 2.35, Ge11 2.36"}, "loewdin_charges_e": {"Ge11": 0.14, "P145": -0.04, "mean of all atoms": 0.04}, "moments_muB": {"cell": 1.0, "Ge16": 0.51}, "gap_eV": {"r²SCAN+rVV10": 0.64, "HSE06-D3(BJ)": 0.99}, "band_edges_from_the_vacuum_eV": {"r²SCAN+rVV10": {"highest_filled": -5.12, "lowest_empty": -4.48}, "HSE06-D3(BJ)": {"highest_filled": -5.23, "lowest_empty": -4.24}}, "dipole_e_Å": -0.1}, {"state": "the path's start", "is": "a minimum", "energy_eV": 0.0}, {"state": "saddle 1", "is": "a saddle", "energy_eV": 0.78, "imaginary_wavenumber_per_cm": 100, "bonded_neighbours_Å": {"Ge11": "P145 2.20, Ge12 2.45, Si23 2.46", "P145": "Ge11 2.20, Si27 2.27"}, "loewdin_charges_e": {"Ge11": 0.25, "P145": -0.08, "mean of all atoms": 0.04}, "moments_muB": {"cell": 1.0, "P145": 0.29, "Ge11": 0.14}, "gap_eV": {"r²SCAN+rVV10": 0.36, "HSE06-D3(BJ)": 0.67}, "dipole_e_Å": -0.08, "other_bonds_since_the_reactants": "Ge11–Si27 and Ge15–P145 parted"}, {"state": "intermediate 1", "is": "a minimum", "energy_eV": 0.24, "other_bonds_since_the_reactants": "Ge11–Si24 and Si23–P145 formed, and Ge11–Si23, Ge11–Si27 and Ge15–P145 parted"}, {"state": "saddle 2", "is": "a saddle", "energy_eV": 0.46, "imaginary_wavenumber_per_cm": 89, "bonded_neighbours_Å": {"Ge11": "P145 2.28, Ge12 2.34, Si24 2.64, Si28 2.89", "P145": "Ge11 2.28, Si23 2.31, Si27 2.32"}, "loewdin_charges_e": {"Ge11": 0.27, "P145": -0.09, "mean of all atoms": 0.04}, "moments_muB": {"cell": 1.0, "Ge8": 0.19, "Ge16": 0.13}, "gap_eV": {"r²SCAN+rVV10": 0.22, "HSE06-D3(BJ)": 0.37}, "dipole_e_Å": -0.07, "other_bonds_since_the_reactants": "Ge11–Si24, Ge11–Si28 and Si23–P145 formed, and Ge11–Si23, Ge11–Si27 and Ge15–P145 parted"}, {"state": "intermediate 2", "is": "a minimum", "energy_eV": 0.44, "other_bonds_since_the_reactants": "Ge11–Si24, Ge11–Si28 and Si23–P145 formed, and Ge11–Si23, Ge11–Si27 and Ge15–P145 parted"}, {"state": "intermediate 3", "is": "a minimum", "energy_eV": 0.4, "other_bonds_since_the_reactants": "Ge11–Si24, Ge11–Si28 and Si23–P145 formed, and Ge11–Si23, Ge11–Si27 and Ge15–P145 parted"}, {"state": "saddle 3", "is": "a saddle", "energy_eV": 0.46, "imaginary_wavenumber_per_cm": 110, "bonded_neighbours_Å": {"Ge11": "P145 2.28, Ge12 2.34, Si28 2.64, Si24 2.91", "P145": "Ge11 2.28, Si27 2.31, Si23 2.32"}, "loewdin_charges_e": {"Ge11": 0.26, "P145": -0.09, "mean of all atoms": 0.04}, "moments_muB": {"cell": 1.0, "Ge16": 0.19, "Ge8": 0.11, "Ge12": 0.11}, "gap_eV": {"r²SCAN+rVV10": 0.22, "HSE06-D3(BJ)": 0.38}, "dipole_e_Å": -0.07, "other_bonds_since_the_reactants": "Ge11–Si24, Ge11–Si28 and Si23–P145 formed, and Ge11–Si23, Ge11–Si27 and Ge15–P145 parted"}, {"state": "intermediate 4", "is": "a minimum", "energy_eV": 0.25, "other_bonds_since_the_reactants": "Si23–P145 formed, and Ge11–Si23, Ge11–Si27 and Ge15–P145 parted"}, {"state": "saddle 4", "is": "a saddle", "energy_eV": 0.32, "imaginary_wavenumber_per_cm": 89, "bonded_neighbours_Å": {"Ge11": "P145 2.30, Ge12 2.54, Ge15 3.03, Si27 2.94", "P145": "Si23 2.29, Si27 2.30, Ge11 2.30"}, "loewdin_charges_e": {"Ge11": 0.21, "P145": -0.14, "mean of all atoms": 0.04}, "moments_muB": {"cell": 1.0, "Ge12": 0.32, "Ge11": 0.22}, "gap_eV": {"r²SCAN+rVV10": 0.48, "HSE06-D3(BJ)": 0.79}, "dipole_e_Å": -0.04, "other_bonds_since_the_reactants": "Ge11–Ge15 and Si23–P145 formed, and Ge11–Si23 and Ge15–P145 parted"}, {"state": "intermediate 5", "is": "a minimum", "energy_eV": 0.25, "other_bonds_since_the_reactants": "Si23–P145 formed, and Ge11–Si23 and Ge15–P145 parted"}, {"state": "saddle 5", "is": "a saddle", "energy_eV": 0.37, "imaginary_wavenumber_per_cm": 120, "bonded_neighbours_Å": {"Ge11": "P145 2.38, Ge12 2.47", "P145": "Si27 2.27, Si23 2.28, Ge11 2.38"}, "loewdin_charges_e": {"Ge11": 0.18, "P145": -0.1, "mean of all atoms": 0.04}, "moments_muB": {"cell": 1.0, "Ge16": 0.18, "Ge11": 0.16, "P145": 0.13}, "gap_eV": {"r²SCAN+rVV10": 0.24, "HSE06-D3(BJ)": 0.44}, "dipole_e_Å": 0.01, "other_bonds_since_the_reactants": "Si23–P145 formed, and Ge11–Si23, Ge11–Si27 and Ge15–P145 parted"}, {"state": "intermediate 6", "is": "a minimum", "energy_eV": -0.05, "bonded_neighbours_Å": {"Ge11": "P145 2.40, Ge12 2.50", "P145": "Si23 2.30, Si27 2.30, Ge11 2.40, Ge12 2.46"}, "loewdin_charges_e": {"Ge11": 0.01, "P145": -0.01, "mean of all atoms": 0.04}, "moments_muB": {"cell": 1.0, "Ge11": 0.64}, "gap_eV": {"r²SCAN+rVV10": 0.33, "HSE06-D3(BJ)": 0.67}, "dipole_e_Å": -0.09, "other_bonds_since_the_reactants": "Ge12–P145 and Si23–P145 formed, and Ge11–Si23, Ge11–Si27 and Ge15–P145 parted"}, {"state": "saddle 6", "is": "a saddle", "energy_eV": 0.16, "imaginary_wavenumber_per_cm": 121, "bonded_neighbours_Å": {"Ge11": "P145 2.42, Ge12 2.60, Ge15 2.95", "P145": "Si27 2.27, Si23 2.31, Ge11 2.42, Ge12 2.47"}, "loewdin_charges_e": {"Ge11": 0.21, "P145": -0.04, "mean of all atoms": 0.04}, "moments_muB": {"cell": 1.0, "Ge16": 0.3, "Ge11": 0.15}, "gap_eV": {"r²SCAN+rVV10": 0.21, "HSE06-D3(BJ)": 0.39}, "dipole_e_Å": 0.05, "other_bonds_since_the_reactants": "Ge11–Ge15, Ge12–P145 and Si23–P145 formed, and Ge11–Si23, Ge11–Si27 and Ge15–P145 parted"}, {"state": "intermediate 7", "is": "a minimum", "energy_eV": 0.11, "other_bonds_since_the_reactants": "Ge11–Ge15, Ge12–P145 and Si23–P145 formed, and Ge11–Si23, Ge11–Si27 and Ge15–P145 parted"}, {"state": "saddle 7", "is": "a saddle", "energy_eV": 0.14, "imaginary_wavenumber_per_cm": 40, "bonded_neighbours_Å": {"Ge11": "P145 2.55, Ge12 2.59, Ge15 2.71, Ge16 2.89", "P145": "Si27 2.28, Si23 2.35, Ge12 2.51, Ge11 2.55"}, "loewdin_charges_e": {"Ge11": 0.28, "P145": -0.11, "mean of all atoms": 0.04}, "moments_muB": {"cell": 1.0, "Ge16": 0.43}, "gap_eV": {"r²SCAN+rVV10": 0.53, "HSE06-D3(BJ)": 0.84}, "dipole_e_Å": 0.03, "other_bonds_since_the_reactants": "Ge11–Ge15, Ge11–Ge16, Ge12–P145 and Si23–P145 formed, and Ge11–Si23, Ge11–Si27 and Ge15–P145 parted"}, {"state": "the path's end", "is": "a minimum", "energy_eV": -0.3, "bonded_neighbours_Å": {"Ge11": "Ge16 2.43, Ge15 2.53, Ge12 2.83", "P145": "Si27 2.26, Si23 2.28, Ge12 2.43"}, "loewdin_charges_e": {"Ge11": 0.17, "P145": -0.16, "mean of all atoms": 0.04}, "moments_muB": {"cell": 1.0, "Ge12": 0.23, "Ge15": 0.15}, "gap_eV": {"r²SCAN+rVV10": 0.34, "HSE06-D3(BJ)": 0.58}, "dipole_e_Å": -0.03, "other_bonds_since_the_reactants": "Ge11–Ge15, Ge11–Ge16, Ge12–P145 and Si23–P145 formed, and Ge11–Si23, Ge11–Si27, Ge11–P145 and Ge15–P145 parted"}]}, "structures": {"about": "Positions in Å of the reacting groups and the atoms that hold them, with the vacuum along +z. The slab is periodic in its plane, so two bonded atoms may be printed a cell apart. The minima and saddles are r²SCAN+rVV10's.", "the path's start": "Ge11 8.71 7.78 14.93; Ge12 11.17 7.69 15.42; Ge15 8.61 11.43 14.98; Ge16 11.08 11.51 14.94; Si23 7.79 5.77 13.87; Si24 11.47 5.90 13.78; Si27 7.69 9.63 13.51; Si28 11.54 9.47 13.80; P145 7.40 9.57 15.75", "saddle 1": "Ge11 8.99 7.32 15.13; Ge12 11.41 7.64 15.42; Ge15 8.18 11.54 15.42; Ge16 10.56 11.54 14.62; Si23 7.85 5.61 13.80; Si24 11.52 5.85 13.74; Si27 7.66 9.76 13.81; Si28 11.44 9.50 13.79; P145 6.94 8.10 15.18", "saddle 2": "Ge11 10.09 7.55 15.27; Ge12 12.41 7.81 15.35; Ge15 8.18 11.44 15.39; Ge16 10.57 11.57 14.66; Si23 7.76 5.75 13.75; Si24 11.47 5.86 13.78; Si27 7.78 9.63 13.76; Si28 11.48 9.58 13.75; P145 7.83 7.68 15.02", "saddle 3": "Ge11 10.08 7.84 15.28; Ge12 12.40 7.57 15.35; Ge15 8.15 11.44 15.38; Ge16 10.55 11.51 14.65; Si23 7.78 5.75 13.76; Si24 11.48 5.80 13.76; Si27 7.75 9.63 13.75; Si28 11.47 9.51 13.78; P145 7.82 7.70 15.02", "saddle 4": "Ge11 9.35 8.67 16.04; Ge12 11.61 7.69 15.39; Ge15 8.23 11.42 15.39; Ge16 10.60 11.55 14.60; Si23 7.77 5.76 13.79; Si24 11.48 5.87 13.77; Si27 7.74 9.58 13.76; Si28 11.49 9.52 13.77; P145 7.54 7.68 15.03", "saddle 5": "Ge11 9.27 8.73 16.53; Ge12 10.98 7.69 15.09; Ge15 8.20 11.44 15.39; Ge16 10.59 11.51 14.66; Si23 7.81 5.75 13.80; Si24 11.45 5.76 13.75; Si27 7.77 9.61 13.75; Si28 11.50 9.55 13.71; P145 7.79 7.71 14.98", "saddle 6": "Ge11 9.03 8.84 16.76; Ge12 10.75 7.80 15.10; Ge15 8.31 11.33 15.34; Ge16 10.73 11.52 14.73; Si23 7.80 5.69 13.79; Si24 11.41 5.83 13.80; Si27 7.83 9.65 13.61; Si28 11.45 9.57 13.64; P145 8.31 7.74 14.73", "saddle 7": "Ge11 9.45 9.38 16.54; Ge12 10.83 7.73 15.08; Ge15 8.17 11.40 15.27; Ge16 10.82 11.42 15.01; Si23 7.84 5.76 13.82; Si24 11.43 5.79 13.75; Si27 7.79 9.63 13.64; Si28 11.46 9.57 13.65; P145 8.32 7.80 14.89", "the path's end": "Ge11 9.99 10.20 16.64; Ge12 10.53 7.90 15.10; Ge15 8.28 11.29 15.14; Ge16 11.05 11.54 14.91; Si23 7.79 5.76 13.76; Si24 11.41 5.92 13.87; Si27 7.75 9.45 13.68; Si28 11.44 9.62 13.61; P145 8.12 7.65 15.00"}, "run_times": ["relaxations with the learned potential PET-MAD and D3(BJ), 5 runs (145 atoms): 77 to 276 s each on 8 vCPUs (AMD EPYC).", "r²SCAN+rVV10 relaxation in our DFT code, with the learned potential PET-MAD choosing the steps, 7 runs (145 atoms): 162 to 447 s each on 16 vCPUs (AMD EPYC, Intel Xeon).", "r²SCAN+rVV10 single point in our DFT code, with a search for lower electronic states, 23 runs (145 atoms): 120 to 424 s each on 16 vCPUs (AMD EPYC, Intel Xeon).", "search for the step's paths with the learned potential PET-MAD and D3(BJ) (145 atoms): 4,620 s on 16 vCPUs (AMD EPYC).", "r²SCAN+rVV10 search for saddles and their ends in our DFT code, with the learned potential PET-MAD choosing the steps (145 atoms): 23,498 s on 16 vCPUs (AMD EPYC).", "rev-vdW-DF2 single point in our DFT code, with a search for lower electronic states, 2 runs (145 atoms): 142 to 164 s each on 16 vCPUs (AMD EPYC).", "RPBE single point in our DFT code, with a search for lower electronic states, 2 runs (145 atoms): 105 to 131 s each on 16 vCPUs (AMD EPYC).", "HSE06-D3(BJ) single point in our DFT code, with a search for lower electronic states (145 atoms): 24 s on one H100.", "HSE06-D3(BJ) single point in our DFT code, with a search for lower electronic states (145 atoms): 22 s on one H200.", "rev-vdW-DF2 single points on 9 structures in our DFT code, with a search for lower electronic states (145 atoms): 2,129 s on 16 vCPUs (AMD EPYC).", "RPBE single points on 9 structures in our DFT code, with a search for lower electronic states (145 atoms): 1,655 s on 16 vCPUs (AMD EPYC).", "HSE06-D3(BJ) single points on 9 structures in our DFT code, with a search for lower electronic states (145 atoms): 214 s on one H200.", "r²SCAN+rVV10 force constants by finite differences in our DFT code, 10 runs (145 atoms): 1,080 to 1,626 s each on 16 vCPUs (AMD EPYC, Intel Xeon)."]}